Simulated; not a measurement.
{"formula": "Cu2MnAl", "space_group": "Fm-3m", "property": "magnetic ground state among collinear orders", "method": {"name": "r²SCAN", "program": "dft", "known_error": "On metals of V to Ni other than oxides and halides in our tests, it told rightly whether a magnet has a net moment or is an antiferromagnet in 82 of 96, made strong magnets' net moments 14% too large on average, and gave moments to 13 of 22 that have no magnetic order."}, "notes": ["The moments are spins alone, and a site's is that within a sphere whose radius is about 0.4 of its atom's shortest bond.", "Moments that are too large can reverse the polarisation's sign, as they do in iron.", "In our tests r²SCAN made most magnetic metals' net moments too large, a few by over half. A weak moment can be several times too large, and even a large one may not be real."], "caution": "Some of these results are doubtful; see the notes after them.", "values": {"magnetic_order": "ferromagnetic", "kind_of_order_is_decided_in_this_method": true, "net_moment_μB_per_formula_unit": 3.78, "magnetisation_T": 0.86, "site_moments_μB": {"Cu": 0.04, "Mn": 3.73, "Al": -0.07}, "spin_polarisation_at_fermi_level_percent": -9, "list_of_orders": [{"order": "parallel spins", "energy_meV_per_magnetic_atom": 0}, {"order": "spins opposed in 1/3 of the Mn–Mn pairs at 4.18 Å and 1/3 at 5.91 Å", "energy_meV_per_magnetic_atom": 58}, {"order": "spins opposed in 2/3 of the Mn–Mn pairs at 4.18 Å and none at 5.91 Å", "energy_meV_per_magnetic_atom": 96}, {"order": "spins opposed in half of the Mn–Mn pairs at 4.18 Å and all at 5.91 Å", "energy_meV_per_magnetic_atom": 180}]}, "measured": ["The measured magnetic order is ferromagnetic, at 4 K, by vibrating-sample magnetometry, on single crystals (Neubauer et al., arXiv:1207.2803, 2012).", "The measured net moment is about 3.6 μB per formula unit, at 4 K, by vibrating-sample magnetometry, on single crystals (Neubauer et al., arXiv:1207.2803, 2012).", "A real order can be non-collinear, or repeat over a longer distance than any of the few arrangements that are calculated.", "A measured moment includes the orbital part, which a calculation without spin–orbit coupling leaves out.", "Measured: ordered moment 4 μB (Heusler, for Mn).", "Measured: ordered moment 3.7 μB (for Mn, 77 K, neutron diffraction).", "Measured: saturation magnetisation 0.912 T (low temperature, T to 0 K).", "Measured: saturation moment per atom 1.03 μB (L2_1).", "Measured: saturation moment per atom 0.9 μB (single crystal, 4 K, vibrating sample magnetometer).", "Measured: saturation moment per atom 0.9 μB."], "structure": {"cell": {"a": 5.907}, "sites": [["Cu", "8c", 0.25, 0.25, 0.25], ["Mn", "4a", 0, 0, 0], ["Al", "4b", 0.5, 0.5, 0.5]], "relaxed_in": "r²SCAN", "starting_structure": "a measured one from the Crystallography Open Database"}, "ground_state": {"method": "r²SCAN", "program": "dft", "energy_above_hull_meV_per_atom": 0}, "notes_on_the_results": {"notes": ["By their coarse meshes of k-points, the list's energies can be several meV off.", "The polarisation is averaged over about 0.1 eV, and is negative since it favours the minority spin.", "This is the lowest state found from five collinear starts. The list's distances and energies, per Mn, are from rougher runs with fewer k-points, on the structure relaxed from parallel spins. With the two compared states relaxed and with the full k-points, the best other state of short period lies 96 meV per Mn higher. An order that turns over less often, as with two layers up and two down, lies closer to parallel spins, at +58 meV per Mn in the rougher runs, but isn't counted as the best other state. The list leaves out further states, from +185 up."]}}